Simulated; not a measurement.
{"formula": "LaSi", "space_group": "Pnma", "property": "relaxed structure and ground state", "method": {"name": "vdW-DF-cx", "program": "VASP 6.6.1", "in_general": "The crystal is relaxed with density functional theory in VASP, a plane-wave PAW code, using vdW-DF-cx, a nonlocal van der Waals functional, with spin. DFT starts from a learned potential's guess (PET-MAD or PET-OMat) where that lies near the starting structure, and from the starting structure too where the guess goes far. A few collinear magnetic orders are tried wherever a moment survives, and the relaxation keeps the starting symmetry unless such an order lowers it. All this is at 0 K, for perfectly ordered crystals, without zero-point energy, spin–orbit coupling or a Hubbard U. VASP gives the energies, forces and stresses, and our own optimiser moves the atoms and the cell, with the stress corrected for the finite cutoff."}, "structure": {"cell": {"a": 8.387, "b": 3.971, "c": 5.994}, "sites": [["La", "4c", 0.1794, 0.25, 0.1121], ["Si", "4c", 0.0338, 0.25, 0.6183]], "relaxed_in": "vdW-DF-cx", "starting_structure": "a measured one from the Crystallography Open Database", "before_relaxation": {"space_group": "Pnma", "cell": {"a": 8.38, "b": 3.99, "c": 6.02}, "sites": [["La", "4c", 0.1801, 0.25, 0.1136], ["Si", "4c", 0.0303, 0.25, 0.6087]]}}, "values": {"volume_Å3_per_atom": 24.95, "density_g_per_cm3": 5.56, "formation_energy_eV_per_atom": -0.776, "band_gap_eV": 0.0, "magnetic_order": "none"}, "measured": ["Measured at an unlisted temperature: a = 8.380 Å, b = 3.990 Å and c = 6.020 Å (Raman and Steinfink, Acta Crystallographica 22, 688, 1967; COD 2310388). The relaxed volume is 0.8% smaller. In the measured cell, the relaxed fractional coordinates put every atom within 0.07 Å of its measured place."], "notes_on_the_results": {"notes": ["Relaxed LaSi: space group Pnma, 8 atoms in the primitive cell, 24.95 Å³ per atom, 5.56 g/cm³", "Neighbours: La has 7 Si at 3.12 to 3.28 Å and 8 La (4 at 3.78, 2 at 3.85 and 2 at 3.97 Å). Si has 2 Si at 2.50 Å (105° apart) and 7 La at 3.12 to 3.28 Å.", "Formation energy: −0.776 eV per atom, from double hcp La (space group P6_3/mmc) and Si (space group Fd-3m).", "Magnetism: no moments. No lower state came from starting with parallel spins.", "Band gap (vdW-DF-cx): none, so it is a metal. The density of states at the Fermi level, averaged over about 0.1 eV, is 0.89 per eV per atom."]}, "run_times": {"this_calculation": ["VASP, vdW-DF-cx single point, 4 runs (8 atoms): from 37 s (120 k-points, light settings) to 71 s (120 k-points, spin-polarised, light settings) on 16 vCPUs (AMD EPYC), summing to 3.5 min.", "The learned potential PET-OMat, finite-difference Hessian to precondition DFT's relaxation, 2 runs (8 atoms): 8 to 9 s each on 4 vCPUs (AMD EPYC).", "VASP, vdW-DF-cx relaxation, 2 runs (8 atoms, 4 steps): 3.0 min (96 k-points) and 4.2 min (240 k-points) on 16 vCPUs (AMD EPYC).", "VASP, vdW-DF-cx single point with band energies (8 atoms, 240 k-points, bands at 138 k-points): 2.8 min on 16 vCPUs (AMD EPYC).", "Together these used 3.6 vCPU-hours."]}}